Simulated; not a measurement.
{"material": "Al0.75Sc0.25N with In on 16.7% of the cation sites, stress-free", "series": ["Wurtzites with 8 In on cation sites, in a cell of 48 formula units, stress-free: the host changes", "Al0.75Sc0.25N with 8 X on cation sites, in a cell of 48 formula units, stress-free: the element X changes", "Al0.75Sc0.25N with n In on cation sites, in a cell of 48 formula units, stress-free: the number n changes"], "method": "Plane-wave PAW DFT in our DFT code, with static nuclei, in a neutral periodic cell of 48 formula units, Al28Sc12In8N48. Structures were searched with the learned potential PET-MAD, which also proposed the steps, and relaxed on r²SCAN+rVV10's forces at the k-point (¼, ¼, ¼). Values in r²SCAN, PBEsol and LDA are each relaxed again in that functional, on its own lattice, and HSE06's are single points on the r²SCAN+rVV10 structures. Energies, gaps and charges are taken on four k-points that include Γ, after a search for lower electronic states, which also tries spin in the main method, and in the others if the gap is narrow. A gap is between the last filled and the first empty level there, a defect's included. The smooth cutoff is centred at 570 eV, or 510 eV in HSE06. The cell's size and c/a are free, and it keeps its hexagonal or cubic shape. The cations are in one fixed quasi-random arrangement. Coordinations are Hoppe's effective ones, with their weighted bond lengths. The layered structure is the wurtzite's own cell, relaxed with each column's mean buckling held at zero, so it needn't be a minimum. Rock salt and zinc blende have a quasi-random arrangement of their own. Two cells' levels are lined up by the mean electrostatic potential at their N atoms. There is no vibrational, surface or interface energy.", "known_errors": ["The checks against measurements give mean differences, for r²SCAN+rVV10 unless another method is named. Our marks were set beforehand. A value's is in brackets, and changes between compositions or stresses have to be within 50% of their size, with 80% going the right way.", "The lattice constant a, against AlScN and GaScN films: 0.8% off on 13 values (mark 1%); the changes are 31% off; 9 of 9 go the right way. This met our marks.", "The ratio c/a, against AlScN, AlBN, GaScN and ZnMgO films: 0.9% off on 20 values (mark 1.5%); the changes are 33% off; 12 of 12 go the right way. This met our marks.", "The HSE06 gap, against AlScN, AlBN, AlYN and ZnMgO films: 12% off on 13 values (mark 10%); the changes are 39% off; 7 of 8 go the right way. This missed our marks.", "The dopant's share past which rock salt is lower than wurtzite, against where it first appears in films: 33% off on 4 values (mark 25%). This missed our marks. It's 49% against 35 to 40% in AlScN, 37% against 58% in ZnMgO, and 19% against 30% in AlCrN.", "Other dopants weren't checked, nor the effects of vacancies or strain.", "VASP's r²SCAN+rVV10 differs by 1% on 7 energies (of 339 meV per formula unit on average).", "In undoped crystals, on 33 energies (of 350 meV per formula unit on average), the differences from the RPA are 3% for r²SCAN+rVV10, 5% for r²SCAN, 9% for PBEsol, 6% for LDA and 4% for HSE06.", "A doped cell's stress-free phases are searched twice, the second time harder. So a lower form may remain.", "Another quasi-random arrangement of the dopants changed 36 energies between phases by 5% on average, and 27 meV per formula unit at most."], "energy_over_the_wurtzite_phase_meV_per_formula_unit": {"layered hexagonal (held flat)": {"r²SCAN+rVV10": 174.5, "r²SCAN": 185.5, "PBEsol": 141.8, "LDA": 137.3, "HSE06": 177.3, "methods_agree_on_the_sign": "yes"}, "rock salt": {"r²SCAN+rVV10": 236.8, "r²SCAN": 284.8, "PBEsol": 176.1, "LDA": 159.9, "HSE06": 261.8, "methods_agree_on_the_sign": "yes"}, "zinc blende": {"r²SCAN+rVV10": 82.1, "r²SCAN": 81.8, "PBEsol": 73.2, "LDA": 74.5, "HSE06": 85.8, "methods_agree_on_the_sign": "yes"}}, "lowest_of_these": {"r²SCAN+rVV10": "wurtzite", "r²SCAN": "wurtzite", "PBEsol": "wurtzite", "LDA": "wurtzite", "HSE06": "wurtzite"}, "changes": {"from": "AlN with Sc on 25% of the cation sites, stress-free", "the layered hexagonal (held flat) phase's energy over the wurtzite phase's, in meV per formula unit": {"r²SCAN+rVV10": 62.9, "r²SCAN": 63.2, "PBEsol": 67.0, "LDA": 70.9, "HSE06": 67.6, "methods_agree_on_the_sign": "yes"}, "the rock salt phase's energy over the wurtzite phase's, in meV per formula unit": {"r²SCAN+rVV10": 79.1, "r²SCAN": 82.4, "PBEsol": 101.6, "LDA": 106.5, "HSE06": 101.5, "methods_agree_on_the_sign": "yes"}, "the zinc blende phase's energy over the wurtzite phase's, in meV per formula unit": {"r²SCAN+rVV10": -17.7, "r²SCAN": -17.1, "PBEsol": -20.2, "LDA": -22.0, "HSE06": -17.9, "methods_agree_on_the_sign": "yes"}, "the wurtzite phase's gap, in eV": {"r²SCAN+rVV10": -0.73, "r²SCAN": -0.75, "PBEsol": -0.73, "LDA": -0.52, "HSE06": -0.86, "methods_agree_on_the_sign": "yes"}, "the wurtzite phase's last filled and first empty levels, in eV": {"HSE06": [0.35, -0.51]}}, "phases": {"wurtzite": {"search": "PET-MAD relaxed 51 starts, of which 51 kept this phase, and r²SCAN+rVV10 refined 2.", "r²SCAN+rVV10": {"a_A": 3.282, "c_A": 5.152, "c_over_a": 1.57, "mean_u": 0.3875, "least_and_most_buckling_of_a_column_A": [0.4, 0.71], "volume_per_cation_site_A3": 24.03, "by_element": {"Al": {"coordination": 4.0, "bond_A": 1.909, "bader_charge_e": 2.49}, "In": {"coordination": 4.0, "bond_A": 2.13, "bader_charge_e": 1.54}, "Sc": {"coordination": 4.0, "bond_A": 2.083, "bader_charge_e": 1.89}, "N": {"coordination": 3.7, "bond_A": 1.962, "bader_charge_e": -2.18}}}, "r²SCAN": {"a_A": 3.286, "c_A": 5.165}, "PBEsol": {"a_A": 3.284, "c_A": 5.152}, "LDA": {"a_A": 3.258, "c_A": 5.105}, "gap_eV": {"r²SCAN+rVV10": 3.2, "r²SCAN": 3.22, "PBEsol": 2.7, "LDA": 2.88, "HSE06": 3.95}}, "layered hexagonal (held flat)": {"r²SCAN+rVV10": {"a_A": 3.465, "c_A": 4.4, "c_over_a": 1.27, "mean_u": 0.5, "least_and_most_buckling_of_a_column_A": [0.0, 0.0], "volume_per_cation_site_A3": 22.87, "by_element": {"Al": {"coordination": 4.3, "bond_A": 1.976, "bader_charge_e": 2.5}, "In": {"coordination": 4.8, "bond_A": 2.171, "bader_charge_e": 1.62}, "Sc": {"coordination": 4.8, "bond_A": 2.12, "bader_charge_e": 1.89}, "N": {"coordination": 4.4, "bond_A": 2.031, "bader_charge_e": -2.2}}}, "r²SCAN": {"a_A": 3.469, "c_A": 4.41}, "PBEsol": {"a_A": 3.47, "c_A": 4.391}, "LDA": {"a_A": 3.443, "c_A": 4.349}, "gap_eV": {"r²SCAN+rVV10": 2.43, "r²SCAN": 2.45, "PBEsol": 1.97, "LDA": 2.02, "HSE06": 3.15}, "last_filled_and_first_empty_levels'_shifts_from_the_wurtzite_phase_eV": {"HSE06": [1.04, 0.24]}}, "rock salt": {"search": "PET-MAD relaxed 51 starts, of which 51 kept this phase, and r²SCAN+rVV10 refined 3.", "r²SCAN+rVV10": {"a_A": 4.283, "volume_per_cation_site_A3": 19.65, "by_element": {"Al": {"coordination": 5.7, "bond_A": 2.074, "bader_charge_e": 2.52}, "Sc": {"coordination": 5.9, "bond_A": 2.187, "bader_charge_e": 1.91}, "In": {"coordination": 5.9, "bond_A": 2.23, "bader_charge_e": 1.67}, "N": {"coordination": 5.6, "bond_A": 2.119, "bader_charge_e": -2.22}}}, "r²SCAN": {"a_A": 4.291}, "PBEsol": {"a_A": 4.283}, "LDA": {"a_A": 4.247}, "gap_eV": {"r²SCAN+rVV10": 2.31, "r²SCAN": 2.33, "PBEsol": 1.89, "LDA": 1.8, "HSE06": 3.18}, "last_filled_and_first_empty_levels'_shifts_from_the_wurtzite_phase_eV": {"HSE06": [0.88, 0.11]}}, "zinc blende": {"search": "PET-MAD relaxed 51 starts, of which 51 kept this phase, and r²SCAN+rVV10 refined 2.", "r²SCAN+rVV10": {"a_A": 4.588, "volume_per_cation_site_A3": 24.15, "by_element": {"Al": {"coordination": 4.0, "bond_A": 1.915, "bader_charge_e": 2.48}, "Sc": {"coordination": 4.0, "bond_A": 2.071, "bader_charge_e": 1.87}, "In": {"coordination": 4.0, "bond_A": 2.135, "bader_charge_e": 1.49}, "N": {"coordination": 3.8, "bond_A": 1.969, "bader_charge_e": -2.16}}}, "r²SCAN": {"a_A": 4.596}, "PBEsol": {"a_A": 4.59}, "LDA": {"a_A": 4.552}, "gap_eV": {"r²SCAN+rVV10": 3.11, "r²SCAN": 3.12, "PBEsol": 2.63, "LDA": 2.79, "HSE06": 3.85}, "last_filled_and_first_empty_levels'_shifts_from_the_wurtzite_phase_eV": {"HSE06": [-0.12, -0.22]}}}, "r²SCAN+rVV10_structure_of_the_wurtzite_phase": {"cell_A": [[9.845, 0.0, 0.0], [0.0, 11.369, 0.0], [0.0, 0.0, 10.304]], "fractional_positions": {"Al": "0.0014 0.0032 0.0011; 0.1617 0.2486 0.0084; 0.9973 0.1606 0.2478; 0.1657 0.4107 0.2462; 0.9955 0.0005 0.4999; 0.9951 0.1580 0.7549; 0.0029 0.4967 0.0052; 0.1595 0.9244 0.2563; 0.9995 0.5012 0.5015; 0.1617 0.7551 0.5087; 0.9965 0.6704 0.7531; 0.1589 0.9200 0.7467; 0.3360 0.1698 0.2558; 0.5005 0.4071 0.2602; 0.5109 0.2501 0.4980; 0.3329 0.4970 0.0147; 0.4969 0.7536 0.0045; 0.5030 0.9228 0.2515; 0.4983 0.7517 0.4990; 0.4967 0.9167 0.7524; 0.8404 0.2423 0.0038; 0.6680 0.1648 0.2512; 0.8338 0.2467 0.4994; 0.6740 0.1621 0.7517; 0.8381 0.7551 0.0014; 0.8363 0.9267 0.2450; 0.6688 0.4964 0.4964; 0.8427 0.9199 0.7580", "In": "0.1592 0.2480 0.4945; 0.1654 0.4172 0.7592; 0.0048 0.6709 0.2484; 0.6697 0.0043 0.5056; 0.8391 0.4075 0.7467; 0.6681 0.4985 0.0026; 0.8326 0.7507 0.4992; 0.6680 0.6748 0.7546", "Sc": "0.1598 0.7527 0.9871; 0.3249 0.9985 0.0069; 0.5008 0.2509 0.0018; 0.3328 0.9939 0.4857; 0.3322 0.1609 0.7452; 0.5011 0.4123 0.7387; 0.3318 0.6753 0.2431; 0.3314 0.5035 0.4811; 0.3345 0.6709 0.7455; 0.6701 0.9969 0.9891; 0.8368 0.4071 0.2502; 0.6639 0.6727 0.2420", "N": "0.0027 0.0032 0.1872; 0.1643 0.2449 0.1980; 0.9825 0.1565 0.4319; 0.1497 0.4236 0.4292; 0.9976 0.0011 0.6882; 0.1495 0.2390 0.7008; 0.0006 0.1653 0.9437; 0.1683 0.4158 0.9669; 0.0112 0.4930 0.1857; 0.1711 0.7743 0.1840; 0.0155 0.6598 0.4533; 0.1472 0.9126 0.4414; 0.0009 0.5170 0.6842; 0.1528 0.7579 0.6996; 0.9838 0.6547 0.9405; 0.1529 0.9265 0.9301; 0.3309 0.0047 0.2177; 0.5019 0.2465 0.2039; 0.3507 0.1732 0.4409; 0.5124 0.4094 0.4456; 0.3302 0.9859 0.6936; 0.5169 0.2358 0.6843; 0.3210 0.1715 0.9486; 0.4830 0.4209 0.9410; 0.3358 0.4861 0.2050; 0.4971 0.7692 0.1854; 0.3281 0.6865 0.4506; 0.5058 0.9044 0.4324; 0.3349 0.5026 0.6788; 0.4989 0.7664 0.6811; 0.3426 0.6584 0.9581; 0.4920 0.9068 0.9356; 0.6653 0.0039 0.1972; 0.8338 0.2321 0.1874; 0.6714 0.1810 0.4348; 0.8374 0.4146 0.4561; 0.6695 0.9959 0.7195; 0.8362 0.2277 0.6838; 0.6810 0.1740 0.9348; 0.8516 0.4039 0.9580; 0.6559 0.4913 0.2095; 0.8340 0.7693 0.1848; 0.6494 0.6576 0.4454; 0.8455 0.9247 0.4280; 0.6681 0.5020 0.6808; 0.8483 0.7635 0.7051; 0.6672 0.6845 0.9648; 0.8512 0.9135 0.9419"}}, "run_times": ["one phase's search with PET-MAD, and its r²SCAN+rVV10 relaxations in our DFT code, 6 runs (96 atoms): 74 to 359 s each on 8 vCPUs (AMD EPYC).", "one route's r²SCAN+rVV10 relaxations and elastic bands in our DFT code, with starts and steps from PET-MAD (96 atoms): 689 s on 8 vCPUs (AMD EPYC).", "r²SCAN+rVV10 single points in our DFT code, with a search for lower electronic states and Bader charges (96 atoms): 446 s on 16 vCPUs (AMD EPYC).", "the phases, bands and saddle relaxed again in r²SCAN, in our DFT code, with steps from PET-MAD (96 atoms): 722 s on 8 vCPUs (AMD EPYC).", "r²SCAN single points in our DFT code, with a search for lower electronic states (96 atoms): 220 s on 16 vCPUs (AMD EPYC).", "the phases, bands and saddle relaxed again in PBEsol, in our DFT code, with steps from PET-MAD (96 atoms): 356 s on 8 vCPUs (AMD EPYC).", "PBEsol single points in our DFT code, with a search for lower electronic states (96 atoms): 37 s on 16 vCPUs (AMD EPYC).", "the phases, bands and saddle relaxed again in LDA, in our DFT code, with steps from PET-MAD (96 atoms): 351 s on 8 vCPUs (AMD EPYC).", "LDA single points in our DFT code, with a search for lower electronic states (96 atoms): 53 s on 16 vCPUs (AMD EPYC).", "HSE06 single points in our DFT code, with a search for lower electronic states (96 atoms): 42 s on one H200."]}